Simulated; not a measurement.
{"formula": "Sc5SnGe2", "space_group": "I4/mcm", "property": "Bader charges", "method": {"name": "r²SCAN, with Bader's analysis of the density", "program": "our DFT code", "known_error": "In our tests on over 100 crystals, our DFT code's and VASP's mean charges of an element differed by 0.01 e in the median, and by about 0.3 e at most, in perchlorates, where our DFT code's match a calculation with all the electrons."}, "notes": ["Sites are numbered by element in the order of the structure's list, and are given only where an element's atoms differ by 0.05 e or more.", "A Bader charge is not an oxidation state: in a salt it's usually smaller, and in an alloy it also counts how the atoms share the space.", "Our own script averages the atoms' charges, and gives any maximum of the density on a bond between two like atoms of a non-metal or metalloid to those atoms.", "Electrons between the atoms, as in an electride, count as an atom's unless the density has a maximum there.", "The values leave out spin–orbit coupling."], "caution": "The crystal's structure or ground state is in some doubt; see the notes after the results.", "structure": {"cell": {"a": 7.35, "c": 12.674}, "sites": [["Sc", "4c", 0, 0, 0], ["Sc", "16l", 0.1557, 0.6557, 0.1425], ["Sn", "4a", 0, 0, 0.25], ["Ge", "8h", 0.3531, 0.8531, 0]], "relaxed_in": "r²SCAN", "starting_structure": "a calculated one from the Alexandria database"}, "values": {"mean_charges_e": {"Sc": 1.35, "Sn": -2.37, "Ge": -2.07}, "charges_of_unlike_sites_e": {"Sc1": 1.45, "Sc2": 1.33}, "mean_basin_volumes_Å3": {"Sc": 13.7, "Sn": 41.3, "Ge": 29.6}, "electrons_outside_the_atoms_per_formula_unit": 0.26}, "ground_state": {"method": "r²SCAN", "program": "our DFT code", "energy_above_hull_meV_per_atom": 46, "magnetic_order": "ferromagnetic"}, "notes_on_the_results": {"notes": ["The density has maxima away from the nuclei, whose 0.26 electrons per formula unit belong to no atom.", "The remaining notes are on the crystal's structure and ground state.", "DFT often gives a metal weak moments that the real one lacks, so this one's may not be real."]}, "run_times": {"this_property": ["Our DFT code, r²SCAN single point with Bader charges (16 atoms, 245 k-points, spin-polarised): 35 s on 16 vCPUs (AMD EPYC)."]}}